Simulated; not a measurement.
{"material": "amorphous Be₀.₈In₀.₂O₁.₁ on GaN", "family": "amorphous insulators on GaN and silicon carbide", "design": {"channel": "GaN", "host": "Be", "guest": "In", "share": 0.2, "nitrogen": 0}, "what": "one cell of amorphous Be₀.₈In₀.₂O₁.₁", "formula": "Be56In14O77", "method": "Quenched from the melt with the learned potential PET-MAD, which also gave the vibrations, and relaxed with its cell in r²SCAN (our DFT code). The gap with vibrations is from one snapshot, so its difference from the gap at rest is noisy. A gap is at Γ. It passes over one filled level for every 20 anions, and up to as many empty ones that are spread over fewer than ten atoms. The optical permittivity is from r²SCAN in VASP.", "check_against_measurements": {"summary": "Barriers for holes were compared with 18 photoemission values from three groups, mostly of simple oxides on GaN. A change of insulator within one group's values was 0.63 eV off, against 1.03 eV for predicting no change, but among the metal oxides alone it was hardly better than predicting no change. Barriers for electrons failed the same check (1.6 eV off, no better than no change), and oxynitrides, the interface's own dipole and the other properties are unchecked.", "properties": {"barrier for holes": {"bar": "missed, with an error in a change of 0.63 eV, where 0.5 was allowed and predicting no change gives 1.03", "least_change_taken_as_resolved": "0.65 eV"}}, "failed": {"barrier for electrons": "an error in a change of 1.63 eV, against a bar of 0.50 and 1.60 for predicting no change"}}, "known_limit": "Against 12 measured cases on GaN and SiC, ten of this method's conduction edges were within about 0.8 eV, as often high as low. MgO's was about 3 eV too low, and that of an oxide of Al and Ti 1.5 eV too high. So a change in the barrier for electrons between insulators was no better than predicting none.", "caveats": ["By our own rule, a cell is partly crystallised if its cations' strongest Bragg peak is over half a perfect crystal's. Glassy ones have 0.15 to 0.4 of it, and some lie between.", "The hybrid's gaps of these glasses can miss those of real films by about 2 eV either way. Silica's is 9.9 eV against a measured 8.9 (Afanas'ev and Stesmans, 2000), and MgO's barriers on GaN are 2.3 eV for holes and 0.1 for electrons, against a measured 1.2 and 2.8 (Supardan and colleagues, 2019)."], "quench_ps": 15.0, "partly_crystallised": false, "density_g_cm3": 3.969, "optical_permittivity_zz": 3.219, "gap_ev": {"r2scan": 3.097, "hse06": 4.196, "dielectric_dependent_pbe0": 5.533, "dielectric_dependent_pbe0_with_vibrations": 5.227}, "cations": {"Be": {"anions_around": 3.696, "median_bond_angstrom": 1.618}, "In": {"anions_around": 5.214, "median_bond_angstrom": 2.168}}, "largest_force_left_ev_angstrom": 0.035, "structure_from_learned_potential": {"lattice_angstrom": [[11.208, 0.0, 0.0], [0.0, 11.208, 0.0], [0.0, 0.0, 11.208]], "sites_fractional": [["O", 0.6042, 0.6343, 0.8252], ["Be", 0.4708, 0.4861, 0.3835], ["Be", 0.2429, 0.0918, 0.6453], ["Be", 0.3292, 0.2056, 0.3413], ["Be", 0.9619, 0.3124, 0.6389], ["Be", 0.1036, 0.8298, 0.2156], ["O", 0.1751, 0.7725, 0.107], ["O", 0.8928, 0.2282, 0.8869], ["Be", 0.2971, 0.4328, 0.2076], ["O", 0.7948, 0.2631, 0.3435], ["O", 0.0201, 0.1681, 0.2263], ["O", 0.8032, 0.0578, 0.4713], ["Be", 0.9774, 0.6915, 0.6169], ["In", 0.13, 0.3505, 0.423], ["O", 0.0133, 0.1883, 0.697], ["In", 0.1688, 0.7927, 0.9213], ["O", 0.5421, 0.9937, 0.8241], ["O", 0.0191, 0.994, 0.3944], ["O", 0.3956, 0.1402, 0.9309], ["O", 0.7751, 0.9138, 0.8423], ["Be", 0.8085, 0.2277, 0.7813], ["O", 0.4366, 0.4887, 0.243], ["O", 0.0982, 0.6202, 0.6945], ["Be", 0.4914, 0.3686, 0.7062], ["Be", 0.8533, 0.8778, 0.7266], ["Be", 0.55, 0.3957, 0.2348], ["In", 0.0115, 0.077, 0.8584], ["O", 0.0538, 0.2952, 0.0384], ["Be", 0.7244, 0.1682, 0.4297], ["In", 0.9859, 0.5719, 0.2314], ["O", 0.2315, 0.2236, 0.6106], ["In", 0.44, 0.3106, 0.9953], ["O", 0.7819, 0.4303, 0.4732], ["O", 0.5578, 0.3757, 0.3835], ["O", 0.3301, 0.9498, 0.1274], ["O", 0.9979, 0.7578, 0.2774], ["Be", 0.8643, 0.2037, 0.2334], ["Be", 0.5585, 0.1519, 0.2082], ["O", 0.4142, 0.2008, 0.4627], ["O", 0.5163, 0.5865, 0.0282], ["O", 0.4214, 0.1363, 0.2499], ["Be", 0.9638, 0.0414, 0.1499], ["Be", 0.6825, 0.0057, 0.7938], ["O", 0.1994, 0.8187, 0.7373], ["Be", 0.1113, 0.2183, 0.1333], ["Be", 0.2223, 0.4812, 0.9817], ["Be", 0.095, 0.0621, 0.2932], ["O", 0.4157, 0.5797, 0.469], ["O", 0.3439, 0.0481, 0.7197], ["Be", 0.5944, 0.6759, 0.9608], ["O", 0.7244, 0.4276, 0.8896], ["O", 0.8537, 0.8623, 0.4031], ["O", 0.9783, 0.9516, 0.718], ["Be", 0.2514, 0.1227, 0.9405], ["Be", 0.924, 0.2555, 0.0142], ["Be", 0.718, 0.3734, 0.5968], ["O", 0.8315, 0.3415, 0.6944], ["Be", 0.6167, 0.4763, 0.8119], ["Be", 0.8744, 0.9986, 0.362], ["Be", 0.6971, 0.7156, 0.4203], ["O", 0.7156, 0.1341, 0.7479], ["O", 0.7983, 0.6531, 0.3371], ["O", 0.151, 0.4388, 0.8786], ["O", 0.2657, 0.3269, 0.3034], ["O", 0.9833, 0.7439, 0.9312], ["Be", 0.1389, 0.2653, 0.7087], ["O", 0.6414, 0.843, 0.4274], ["O", 0.6072, 0.6732, 0.2192], ["In", 0.2616, 0.6472, 0.3708], ["In", 0.4052, 0.6011, 0.8679], ["In", 0.2594, 0.9339, 0.4472], ["Be", 0.1229, 0.3149, 0.9238], ["In", 0.9747, 0.079, 0.5584], ["Be", 0.726, 0.5928, 0.231], ["Be", 0.3287, 0.505, 0.5785], ["O", 0.8342, 0.2651, 0.1127], ["O", 0.935, 0.5233, 0.8285], ["O", 0.6092, 0.0326, 0.1343], ["Be", 0.6207, 0.1926, 0.6665], ["In", 0.8464, 0.851, 0.9962], ["Be", 0.2991, 0.8229, 0.1827], ["Be", 0.1865, 0.9971, 0.079], ["Be", 0.8541, 0.7776, 0.2914], ["O", 0.1597, 0.9999, 0.5883], ["Be", 0.8377, 0.4331, 0.8069], ["Be", 0.4017, 0.6878, 0.5711], ["O", 0.2215, 0.1393, 0.094], ["O", 0.7446, 0.8971, 0.6315], ["O", 0.6289, 0.7981, 0.0143], ["Be", 0.5485, 0.2513, 0.4456], ["O", 0.9516, 0.579, 0.5368], ["O", 0.4964, 0.79, 0.6083], ["O", 0.6193, 0.4289, 0.6803], ["O", 0.7069, 0.6379, 0.5311], ["O", 0.3689, 0.7011, 0.1862], ["O", 0.3877, 0.801, 0.9065], ["Be", 0.5259, 0.868, 0.4895], ["O", 0.9832, 0.4199, 0.3279], ["O", 0.1908, 0.5537, 0.2174], ["Be", 0.2505, 0.6512, 0.1181], ["O", 0.3891, 0.3909, 0.6128], ["Be", 0.215, 0.6965, 0.6635], ["Be", 0.9356, 0.6607, 0.8291], ["O", 0.8403, 0.0515, 0.2342], ["Be", 0.991, 0.8457, 0.4274], ["O", 0.9288, 0.0185, 0.0182], ["Be", 0.4838, 0.6183, 0.1656], ["O", 0.2304, 0.0882, 0.3288], ["O", 0.0849, 0.966, 0.179], ["O", 0.8328, 0.5796, 0.1219], ["Be", 0.7497, 0.9143, 0.4931], ["O", 0.2934, 0.3983, 0.0675], ["O", 0.9754, 0.2728, 0.4976], ["O", 0.2784, 0.7538, 0.5306], ["O", 0.8774, 0.7301, 0.7219], ["O", 0.0362, 0.8047, 0.5503], ["Be", 0.8215, 0.5654, 0.4897], ["Be", 0.0671, 0.4953, 0.7806], ["O", 0.1715, 0.2081, 0.8522], ["Be", 0.0733, 0.5248, 0.5879], ["O", 0.2521, 0.6137, 0.9782], ["O", 0.6038, 0.1412, 0.3544], ["Be", 0.7056, 0.3849, 0.3608], ["O", 0.7749, 0.8448, 0.1773], ["Be", 0.3106, 0.0762, 0.1966], ["O", 0.5594, 0.2906, 0.1365], ["O", 0.22, 0.8237, 0.3069], ["O", 0.0709, 0.3979, 0.6704], ["O", 0.1948, 0.5101, 0.5028], ["Be", 0.7292, 0.9855, 0.183], ["O", 0.3404, 0.6164, 0.6856], ["Be", 0.0945, 0.8866, 0.6534], ["O", 0.4768, 0.422, 0.8476], ["O", 0.6581, 0.2417, 0.5426], ["In", 0.681, 0.7281, 0.6832], ["In", 0.3926, 0.8777, 0.7403], ["In", 0.7452, 0.4166, 0.0692], ["Be", 0.4465, 0.1123, 0.7941], ["Be", 0.4759, 0.0849, 0.3836], ["Be", 0.6572, 0.7735, 0.1471], ["O", 0.1746, 0.9884, 0.9382], ["O", 0.6824, 0.4572, 0.2389], ["O", 0.4915, 0.2188, 0.7085], ["In", 0.4923, 0.9457, 0.0062], ["Be", 0.3681, 0.2576, 0.5887], ["O", 0.4414, 0.9629, 0.4429], ["Be", 0.8886, 0.3492, 0.4112]]}, "structure_after_r2scan": {"lattice_angstrom": [[11.12, 0.157, 0.029], [0.157, 11.269, 0.253], [0.029, 0.253, 11.172]], "sites_fractional": [["O", 0.6021, 0.6342, 0.8274], ["Be", 0.4713, 0.4854, 0.3875], ["Be", 0.2421, 0.0911, 0.6389], ["Be", 0.3277, 0.2051, 0.3408], ["Be", 0.9627, 0.3115, 0.6417], ["Be", 0.0972, 0.828, 0.2072], ["O", 0.1802, 0.7795, 0.1031], ["O", 0.8938, 0.2269, 0.8912], ["Be", 0.2949, 0.4331, 0.2097], ["O", 0.7975, 0.2646, 0.3434], ["O", 0.0157, 0.1696, 0.2195], ["O", 0.8045, 0.0534, 0.4701], ["Be", 0.978, 0.6909, 0.6193], ["In", 0.1346, 0.3498, 0.4345], ["O", 0.0178, 0.1847, 0.7006], ["In", 0.1736, 0.795, 0.9189], ["O", 0.5431, 0.9925, 0.8235], ["O", 0.0182, 0.9982, 0.3968], ["O", 0.3978, 0.1357, 0.9324], ["O", 0.7761, 0.9044, 0.8465], ["Be", 0.8069, 0.2291, 0.7879], ["O", 0.4334, 0.4892, 0.2478], ["O", 0.0998, 0.6179, 0.692], ["Be", 0.4898, 0.3656, 0.7071], ["Be", 0.8538, 0.8736, 0.7295], ["Be", 0.5475, 0.3966, 0.2377], ["In", 0.0076, 0.0732, 0.8614], ["O", 0.0551, 0.3069, 0.0336], ["Be", 0.7267, 0.1667, 0.4284], ["In", 0.9839, 0.5677, 0.2167], ["O", 0.2296, 0.2249, 0.6031], ["In", 0.4381, 0.3033, 0.9983], ["O", 0.7833, 0.4316, 0.4711], ["O", 0.5585, 0.3739, 0.3874], ["O", 0.3307, 0.9511, 0.1322], ["O", 0.9864, 0.7505, 0.2367], ["Be", 0.8645, 0.2105, 0.2287], ["Be", 0.5586, 0.1539, 0.2082], ["O", 0.415, 0.1986, 0.4637], ["O", 0.5244, 0.5817, 0.0355], ["O", 0.4199, 0.138, 0.2495], ["Be", 0.9584, 0.039, 0.1454], ["Be", 0.6845, 0.0031, 0.8035], ["O", 0.202, 0.8158, 0.7349], ["Be", 0.109, 0.2222, 0.129], ["Be", 0.2246, 0.4831, 0.9846], ["Be", 0.0924, 0.0633, 0.2898], ["O", 0.4184, 0.5796, 0.4707], ["O", 0.342, 0.0493, 0.7209], ["Be", 0.5924, 0.6781, 0.9632], ["O", 0.725, 0.4254, 0.8853], ["O", 0.8609, 0.86, 0.3969], ["O", 0.9771, 0.9504, 0.7213], ["Be", 0.2514, 0.1253, 0.9379], ["Be", 0.9243, 0.272, 0.0113], ["Be", 0.7188, 0.3743, 0.5953], ["O", 0.832, 0.3417, 0.6958], ["Be", 0.615, 0.4715, 0.8083], ["Be", 0.8742, 0.0001, 0.3585], ["Be", 0.6934, 0.7144, 0.4173], ["O", 0.72, 0.1324, 0.7558], ["O", 0.799, 0.6518, 0.3372], ["O", 0.1643, 0.4448, 0.8746], ["O", 0.2635, 0.3266, 0.3063], ["O", 0.9909, 0.7335, 0.9322], ["Be", 0.1421, 0.2636, 0.7104], ["O", 0.6443, 0.8447, 0.4259], ["O", 0.602, 0.6769, 0.2285], ["In", 0.2608, 0.6449, 0.3689], ["In", 0.4074, 0.5996, 0.8704], ["In", 0.2558, 0.9282, 0.4437], ["Be", 0.1311, 0.3218, 0.921], ["In", 0.9719, 0.0827, 0.5614], ["Be", 0.7236, 0.5955, 0.2326], ["Be", 0.3298, 0.5053, 0.5805], ["O", 0.8337, 0.2818, 0.1103], ["O", 0.9389, 0.5168, 0.8311], ["O", 0.6063, 0.0391, 0.1313], ["Be", 0.6243, 0.1892, 0.6689], ["In", 0.852, 0.8369, 0.0032], ["Be", 0.2957, 0.8231, 0.1829], ["Be", 0.1868, 0.9986, 0.0798], ["Be", 0.8556, 0.7762, 0.2866], ["O", 0.1603, 0.0005, 0.5864], ["Be", 0.8408, 0.4309, 0.8067], ["Be", 0.4034, 0.6856, 0.5715], ["O", 0.2196, 0.1407, 0.0909], ["O", 0.7476, 0.8921, 0.6296], ["O", 0.6188, 0.7982, 0.0177], ["Be", 0.5494, 0.2474, 0.4469], ["O", 0.9524, 0.5845, 0.5348], ["O", 0.4968, 0.7865, 0.6076], ["O", 0.616, 0.4261, 0.6778], ["O", 0.7061, 0.6364, 0.5317], ["O", 0.3675, 0.7012, 0.1895], ["O", 0.3858, 0.7998, 0.9061], ["Be", 0.5271, 0.8668, 0.4889], ["O", 0.9874, 0.4211, 0.3284], ["O", 0.1908, 0.5541, 0.2149], ["Be", 0.2513, 0.6527, 0.1188], ["O", 0.3863, 0.3871, 0.6138], ["Be", 0.217, 0.6951, 0.6624], ["Be", 0.9403, 0.6543, 0.8333], ["O", 0.8367, 0.0539, 0.2307], ["Be", 0.9899, 0.8632, 0.4436], ["O", 0.9233, 0.0066, 0.0178], ["Be", 0.4842, 0.6181, 0.1711], ["O", 0.2278, 0.0871, 0.3266], ["O", 0.0832, 0.9687, 0.1792], ["O", 0.821, 0.5884, 0.1151], ["Be", 0.752, 0.9107, 0.4911], ["O", 0.2951, 0.3965, 0.0715], ["O", 0.9745, 0.2727, 0.5015], ["O", 0.2786, 0.7514, 0.5286], ["O", 0.8799, 0.726, 0.7254], ["O", 0.037, 0.8081, 0.5576], ["Be", 0.8233, 0.5681, 0.4825], ["Be", 0.0723, 0.4942, 0.7783], ["O", 0.1778, 0.217, 0.8502], ["Be", 0.0745, 0.5271, 0.5857], ["O", 0.2548, 0.614, 0.9822], ["O", 0.605, 0.1411, 0.3553], ["Be", 0.7058, 0.3859, 0.3622], ["O", 0.7662, 0.848, 0.1777], ["Be", 0.3097, 0.0774, 0.1979], ["O", 0.5597, 0.295, 0.1401], ["O", 0.2087, 0.8198, 0.3073], ["O", 0.0712, 0.3963, 0.6707], ["O", 0.1963, 0.5111, 0.5026], ["Be", 0.7275, 0.9882, 0.1783], ["O", 0.3423, 0.612, 0.6867], ["Be", 0.0955, 0.888, 0.6571], ["O", 0.477, 0.4192, 0.8493], ["O", 0.6621, 0.2378, 0.5434], ["In", 0.6838, 0.7246, 0.6825], ["In", 0.3968, 0.8779, 0.7377], ["In", 0.7299, 0.4296, 0.0662], ["Be", 0.4464, 0.1093, 0.7939], ["Be", 0.4766, 0.0847, 0.3854], ["Be", 0.6502, 0.7771, 0.1509], ["O", 0.1749, 0.993, 0.9382], ["O", 0.6794, 0.4612, 0.2407], ["O", 0.4931, 0.216, 0.7089], ["In", 0.4895, 0.9499, 0.008], ["Be", 0.3697, 0.2557, 0.5886], ["O", 0.4386, 0.9627, 0.444], ["Be", 0.8906, 0.3495, 0.409]]}, "run_times": ["r²SCAN and HSE06 on the channel's crystal in our DFT code (4 atoms): 11 s on 16 vCPUs (Intel Xeon).", "melt, quench and vibrations of the glass with PET-MAD, 6 runs (147 atoms): 3,215 to 3,919 s each on 4 vCPUs (AMD EPYC).", "r²SCAN relaxation of the glass in our DFT code, 6 runs (147 atoms): 202 to 343 s each on 16 vCPUs (Intel Xeon).", "levels of the glass in our DFT code, once with HSE06 and twice with dielectric-dependent PBE0, 6 runs (147 atoms): 255 to 648 s each on 16 vCPUs (Intel Xeon).", "melt and quench of the insulator on the channel with PET-MAD, 10 runs (324 atoms): 905 to 3,066 s each on 16 vCPUs (AMD EPYC, Intel Xeon).", "r²SCAN relaxation of the stack in our DFT code, 10 runs (414 atoms): 380 to 830 s each on 16 vCPUs (Intel Xeon)."]}